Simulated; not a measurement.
{"material": "amorphous SiO₂/largely crystalline HfO₂ with an oxide layer of Nd", "family": "dipole layers between amorphous silica and largely crystalline hafnia", "design": {"dopant": "Nd", "codopant": null, "share": 50}, "added_cations_1e14_per_cm2": {"Nd": 7.26}, "method": "Learned potentials made this structure. NEP89 quenched the two films, and PET-MAD relaxed them, and then, with every mass set to 25 u, melted the middle of the stack at 5000 K, held it at 3200 K for 4.5 ps, cooled it to 1400 K in 9 ps and then to 100 K, and relaxed it. r²SCAN in our DFT code at 500 eV (PAW, Γ point, dipole correction) then relaxed it for up to 12 steps, towards 0.12 eV/Å. Atoms tagged 0 stayed where the potentials put them, and those tagged 2 moved as one body. The undoped stacks' and crystalline oxides' values were calculated beforehand in our DFT code, with the same PAW files. A threshold shift is the vacuum step of a blank, which is the same stack with a layer of HfO₂, less this stack's. The learned potential is poor for open 4f shells, so it melted La in place of Nd, and only the DFT relaxation tells the two apart. There Nd is trivalent, with its 4f electrons held in the core, so their levels are left out of the gap.", "check_against_measurements": "This method missed its check: for six elements, differences between mean shifts were 0.32 V off, where 0.25 was allowed and predicting no change gives 0.44. That supports a large change's direction, and not its size. The other quantities are unchecked. No measured shift was compared for Nd.", "limits": "There is no silicon channel, gate metal or fixed charge, and the layer was put at the interface by hand. The potentials have no explicit long-range electrostatics. PET-MAD's energies favour large dipoles more than r²SCAN's do, so it probably exaggerates differences between layers. The slab's free faces can set its gap. The melt's height is fixed by an assumed volume for each oxide, which the added thickness mostly repeats.", "note": "This is one small glass. Its step scatters from glass to glass by 0.6 to 1.2 V, depending on the layer, so only the mean of many is a prediction. A state's shares are as our DFT code divides it among the atoms, and another division would give other shares.", "caution": "Some of these results are doubtful; see the notes after them.", "zero_of_the_shifts": "The blank only adds HfO₂ to HfO₂, which should shift nothing, yet its vacuum step lies 0.26 ± 0.05 V from that of the stack with no layer, for an unknown cause. So the zero of these shifts is unsure by about that much, and those from the blank were mostly more negative than the measured ones.", "threshold_shift_of_all_cells_V": {"mean": -0.508, "standard_error": 0.069, "cells": 127, "mean_from_the_stack_with_no_layer": -0.242}, "r2SCAN": {"vacuum_step_hafnia_less_silica_eV": -0.96, "slab_gap_eV": 3.894, "highest_filled_state_shares": {"O": 0.94, "Si": 0.0, "Hf": 0.05, "Nd": 0.01}, "lowest_empty_state_shares": {"O": 0.46, "Si": 0.0, "Hf": 0.34, "Nd": 0.2}, "threshold_shift_V": 0.186, "largest_force_left_eV_per_angstrom": 0.077, "dopants": {"Nd": {"effective_coordination_number": 5.33, "oxygen_bond_angstrom": 2.389, "share_of_its_oxygens_on_Si": 0.38, "share_of_its_oxygens_on_Hf": 0.74}}, "Si_O_Si_bridges": 41, "oxygens_on_one_Si": 14, "O_O_bonds": 0}, "structure_from_the_learned_potentials": {"cell_angstrom": [10.5, 10.5, 29.0], "elements": "O O O O O O Si O O O O Si O Si O O O O O O Si Si O O O Si O O Si Si O O Si O O O Si Si O O O Si O Si O Si O O O O O Si Si Si O O Si Si O Si O Si O Si O O O Si O O O Si O O O Hf O O O Hf Hf Hf O O O Hf Hf O O O O O O O O O O O Hf O O Hf O Hf O Hf O O Hf Hf O O Hf O O Hf Hf Hf O O O O O Hf Hf Hf O O O O O O Hf O O O Hf Hf O O Hf Hf O O O Nd O Nd O O O O O O Nd O Nd Nd Nd O O Nd Nd O", "tags": "10001101011011010100010001101011110100110100101110011000110110110010001012112222121121221212222111111221211221212112211222212111121221121112221211111111111111111111", "positions_angstrom": [[2.659, 8.066, 9.043], [0.661, 9.747, 8.073], [6.392, 0.08, 5.808], [7.056, 6.276, 7.698], [1.399, 8.956, 13.044], [6.559, 4.488, 9.647], [3.548, 4.322, 8.32], [4.048, 9.972, 12.766], [1.014, 5.761, 5.45], [3.831, 7.563, 11.387], [5.93, 2.184, 15.196], [2.032, 4.522, 5.749], [5.978, 8.285, 12.975], [6.313, 8.666, 9.614], [0.21, 8.219, 5.955], [8.73, 2.188, 9.417], [8.786, 9.761, 6.798], [3.562, 5.536, 9.433], [6.623, 9.384, 8.222], [3.448, 2.837, 8.967], [7.683, 5.137, 8.629], [4.775, 8.799, 11.977], [4.848, 4.446, 7.35], [6.923, 8.059, 5.872], [3.56, 4.6, 5.097], [10.25, 6.394, 9.415], [6.773, 4.009, 17.472], [0.083, 6.417, 7.861], [1.926, 9.545, 9.094], [8.781, 2.547, 7.822], [7.653, 8.284, 10.411], [0.007, 4.883, 12.905], [6.15, 8.399, 14.624], [5.504, 9.565, 10.716], [0.452, 0.403, 5.694], [0.212, 3.122, 11.005], [10.4, 6.648, 6.251], [6.131, 1.59, 6.375], [0.801, 5.591, 10.335], [9.574, 9.669, 11.73], [1.228, 3.154, 5.3], [0.874, 4.516, 11.561], [7.602, 1.926, 6.934], [0.953, 1.858, 6.261], [10.175, 7.908, 9.948], [5.069, 4.354, 5.744], [8.776, 5.789, 9.616], [5.291, 7.452, 9.282], [8.269, 3.975, 11.445], [2.431, 1.623, 6.87], [10.278, 2.245, 7.315], [0.66, 9.937, 11.967], [9.132, 2.678, 10.923], [3.51, 1.493, 8.063], [5.62, 2.829, 5.423], [5.017, 1.381, 7.529], [3.757, 6.88, 16.042], [6.639, 4.15, 11.279], [8.871, 6.285, 5.765], [3.784, 7.115, 9.771], [1.436, 9.836, 10.574], [7.275, 6.494, 6.106], [6.212, 5.271, 12.366], [9.098, 8.233, 11.13], [2.263, 4.556, 7.361], [8.531, 4.134, 7.69], [1.007, 0.873, 12.602], [10.399, 9.663, 6.627], [6.222, 5.468, 5.351], [3.064, 0.186, 8.872], [6.351, 9.973, 14.999], [7.186, 9.444, 6.687], [9.23, 7.538, 18.676], [3.895, 10.105, 23.891], [3.443, 3.584, 19.612], [9.089, 5.547, 19.534], [9.131, 2.458, 21.889], [7.391, 7.665, 23.845], [7.397, 10.107, 23.893], [5.642, 3.706, 23.473], [2.239, 5.176, 19.683], [7.394, 1.047, 22.368], [7.294, 0.786, 17.131], [3.825, 6.257, 20.214], [3.893, 2.412, 23.84], [2.011, 9.999, 16.802], [3.897, 6.292, 22.367], [9.144, 10.428, 22.079], [7.498, 7.686, 15.105], [3.892, 4.855, 23.899], [2.138, 1.067, 17.956], [2.137, 2.452, 21.888], [0.397, 4.852, 23.903], [9.139, 7.706, 21.888], [5.646, 10.429, 22.076], [7.327, 1.34, 20.206], [9.189, 10.438, 18.845], [8.794, 1.623, 12.066], [8.842, 8.945, 19.983], [9.64, 5.333, 17.574], [2.413, 7.826, 16.398], [5.647, 8.957, 23.465], [5.64, 2.455, 21.885], [5.358, 0.65, 16.49], [7.392, 4.857, 23.903], [9.239, 1.889, 19.506], [7.313, 6.194, 20.189], [0.387, 2.41, 23.844], [9.141, 3.707, 23.478], [5.665, 0.3, 19.528], [5.646, 5.176, 22.083], [8.401, 3.73, 19.648], [7.394, 6.295, 22.373], [0.874, 3.456, 19.235], [3.299, 5.834, 14.87], [2.148, 8.954, 23.466], [0.398, 6.289, 22.371], [0.411, 3.822, 17.266], [8.615, 1.146, 14.8], [2.153, 7.701, 21.881], [7.387, 2.414, 23.846], [3.901, 7.663, 23.839], [9.146, 5.18, 22.091], [0.388, 7.055, 17.176], [3.894, 1.043, 22.366], [2.598, 0.311, 13.854], [0.419, 6.033, 20.271], [6.945, 9.138, 19.897], [0.445, 1.138, 20.316], [0.403, 7.66, 23.838], [1.142, 3.574, 15.545], [2.146, 5.174, 22.081], [9.145, 8.958, 23.471], [3.885, 0.792, 20.306], [0.375, 9.032, 17.398], [0.395, 10.101, 23.896], [7.648, 2.749, 16.287], [2.263, 1.922, 19.703], [1.705, 5.573, 17.799], [2.142, 10.426, 22.077], [0.393, 1.042, 22.37], [2.143, 3.706, 23.473], [10.357, 6.904, 15.336], [5.647, 7.704, 21.881], [9.47, 2.386, 17.476], [8.875, 9.93, 16.236], [8.577, 3.857, 14.932], [6.86, 1.051, 13.138], [4.779, 7.892, 15.267], [5.868, 2.813, 11.814], [5.206, 1.76, 18.224], [3.116, 2.138, 13.759], [3.624, 10.472, 15.631], [2.378, 4.608, 12.137], [8.24, 5.82, 13.751], [9.269, 7.202, 12.322], [4.181, 4.014, 13.457], [5.485, 7.395, 19.087], [5.933, 3.696, 19.496], [5.054, 9.611, 18.024], [4.505, 6.339, 17.346], [1.402, 6.723, 13.665], [10.405, 2.482, 13.985], [1.009, 0.237, 15.31]]}, "structure_after_r2SCAN": {"cell_angstrom": [10.5, 10.5, 29.0], "elements": "O O O O O O Si O O O O Si O Si O O O O O O Si Si O O O Si O O Si Si O O Si O O O Si Si O O O Si O Si O Si O O O O O Si Si Si O O Si Si O Si O Si O Si O O O Si O O O Si O O O Hf O O O Hf Hf Hf O O O Hf Hf O O O O O O O O O O O Hf O O Hf O Hf O Hf O O Hf Hf O O Hf O O Hf Hf Hf O O O O O Hf Hf Hf O O O O O O Hf O O O Hf Hf O O Hf Hf O O O Nd O Nd O O O O O O Nd O Nd Nd Nd O O Nd Nd O", "tags": "10001101011011010100010001101011110100110100101110011000110110110010001012112222121121221212222111111221211221212112211222212111121221121112221211111111111111111111", "positions_angstrom": [[2.69, 8.047, 8.885], [0.661, 9.747, 8.073], [6.392, 0.08, 5.808], [7.056, 6.276, 7.698], [1.346, 8.852, 12.987], [6.522, 4.502, 9.629], [3.548, 4.322, 8.32], [4.043, 10.003, 12.681], [1.014, 5.761, 5.45], [3.749, 7.592, 11.286], [5.602, 2.055, 15.056], [2.032, 4.522, 5.749], [5.835, 8.178, 12.928], [6.34, 8.628, 9.598], [0.21, 8.219, 5.955], [8.653, 2.129, 9.386], [8.786, 9.761, 6.798], [3.555, 5.535, 9.42], [6.623, 9.384, 8.222], [3.448, 2.837, 8.967], [7.683, 5.137, 8.629], [4.707, 8.78, 11.908], [4.848, 4.446, 7.35], [6.923, 8.059, 5.872], [3.56, 4.6, 5.097], [10.258, 6.277, 9.412], [6.315, 3.841, 17.309], [0.083, 6.417, 7.861], [1.953, 9.513, 9.045], [8.781, 2.547, 7.822], [7.687, 8.195, 10.348], [-0.175, 4.79, 12.84], [5.881, 8.247, 14.577], [5.548, 9.534, 10.709], [0.452, 0.403, 5.694], [0.038, 2.919, 11.102], [10.4, 6.648, 6.251], [6.131, 1.59, 6.375], [0.731, 5.301, 10.229], [9.57, 9.619, 11.611], [1.228, 3.154, 5.3], [0.721, 4.342, 11.559], [7.602, 1.926, 6.934], [0.953, 1.858, 6.261], [10.266, 7.748, 10.047], [5.069, 4.354, 5.744], [8.754, 5.766, 9.635], [5.301, 7.436, 9.252], [8.152, 3.883, 11.441], [2.431, 1.623, 6.87], [10.278, 2.245, 7.315], [0.648, 9.834, 11.886], [8.945, 2.538, 10.933], [3.51, 1.493, 8.063], [5.62, 2.829, 5.423], [5.017, 1.381, 7.529], [3.415, 6.741, 15.918], [6.537, 4.122, 11.255], [8.871, 6.285, 5.765], [3.777, 7.121, 9.69], [1.504, 9.695, 10.546], [7.275, 6.494, 6.106], [6.127, 5.23, 12.37], [9.102, 8.144, 11.13], [2.263, 4.556, 7.361], [8.531, 4.134, 7.69], [0.939, 0.814, 12.453], [10.399, 9.663, 6.627], [6.222, 5.468, 5.351], [3.064, 0.186, 8.872], [6.01, 9.824, 14.983], [7.186, 9.444, 6.687], [8.882, 7.356, 18.578], [3.402, 9.816, 23.705], [2.997, 3.326, 19.481], [8.589, 5.314, 19.325], [8.638, 2.169, 21.703], [6.898, 7.375, 23.659], [6.904, 9.818, 23.707], [5.149, 3.416, 23.287], [1.772, 4.907, 19.497], [6.901, 0.758, 22.182], [6.837, 0.766, 17.112], [3.358, 5.991, 20.048], [3.4, 2.123, 23.654], [1.514, 9.799, 16.474], [3.404, 6.003, 22.181], [8.651, 10.139, 21.893], [7.247, 7.573, 15.093], [3.399, 4.566, 23.713], [1.675, 0.647, 17.845], [1.644, 2.162, 21.702], [-0.096, 4.562, 23.717], [8.646, 7.416, 21.702], [5.153, 10.14, 21.89], [6.878, 1.094, 20.042], [8.729, 10.191, 18.612], [8.456, 1.465, 12.002], [8.418, 8.765, 19.85], [9.153, 5.154, 17.388], [2.014, 7.646, 16.159], [5.154, 8.668, 23.279], [5.147, 2.166, 21.699], [4.943, 0.564, 16.383], [6.899, 4.567, 23.717], [8.764, 1.654, 19.286], [6.774, 5.919, 19.961], [-0.106, 2.12, 23.658], [8.648, 3.417, 23.292], [5.214, 0.088, 19.382], [5.153, 4.887, 21.897], [7.93, 3.484, 19.464], [6.901, 6.006, 22.187], [0.482, 3.187, 18.96], [3.01, 5.665, 14.754], [1.655, 8.665, 23.28], [-0.095, 6.0, 22.184], [-0.019, 3.653, 17.034], [8.199, 0.977, 14.693], [1.66, 7.412, 21.695], [6.894, 2.124, 23.66], [3.408, 7.373, 23.653], [8.653, 4.89, 21.905], [-0.088, 6.842, 16.981], [3.401, 0.754, 22.18], [2.505, 0.33, 13.714], [-0.074, 5.69, 20.103], [6.525, 8.902, 19.795], [-0.044, 0.899, 20.13], [-0.09, 7.371, 23.651], [0.808, 3.23, 15.416], [1.653, 4.884, 21.894], [8.652, 8.669, 23.285], [3.392, 0.482, 20.14], [-0.198, 8.828, 16.868], [-0.098, 9.812, 23.71], [7.289, 2.638, 16.148], [1.807, 1.644, 19.508], [1.246, 5.396, 17.628], [1.649, 10.136, 21.891], [-0.1, 0.752, 22.184], [1.65, 3.416, 23.287], [10.043, 6.465, 15.146], [5.154, 7.415, 21.695], [9.065, 2.199, 17.302], [8.268, 9.784, 16.168], [8.344, 3.702, 14.838], [6.443, 0.983, 13.071], [4.49, 7.691, 15.126], [5.694, 2.816, 11.75], [4.667, 1.581, 18.133], [3.24, 2.052, 13.64], [3.274, 10.271, 15.527], [2.221, 4.528, 12.126], [8.157, 5.707, 13.72], [9.218, 7.189, 12.388], [4.059, 4.041, 13.329], [5.01, 7.231, 19.046], [5.445, 3.495, 19.314], [4.755, 9.407, 17.864], [4.086, 6.23, 17.265], [1.168, 6.6, 13.576], [10.028, 2.144, 13.894], [0.745, 0.294, 15.02]]}, "notes_on_the_results": {"known_limit": "Where our DFT code holds a lanthanide's 4f shell in the core, it uses pslibrary's PAW files with an added f projector. That projector was set by agreement with VASP, so a repeat in VASP isn't wholly independent. "}, "run_times": ["melt and quench of 2 cells with the learned potential PET-MAD, 64 runs (164 atoms): 2,869 to 5,592 s each on 4 vCPUs (AMD EPYC, Intel Xeon).", "r²SCAN relaxation in our DFT code, 127 runs (164 atoms): 146 to 1,504 s each on 16 vCPUs (AMD EPYC, Intel Xeon).", "HSE06 single point in our DFT code, 4 runs (164 atoms): 504 to 680 s each on 16 vCPUs (AMD EPYC, Intel Xeon)."]}